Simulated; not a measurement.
{"material": "amorphous ErYO₃ on GaN", "family": "amorphous insulators on GaN and silicon carbide", "design": {"channel": "GaN", "host": "Y", "guest": "Er", "share": 0.5, "nitrogen": 0}, "what": "one periodic stack of amorphous ErYO₃ and GaN(0001), with two interfaces", "formula": "Er21Ga120Y21H18N120O72", "method": "Quenched from the melt with the learned potential PET-MAD, and partly relaxed in r²SCAN (our DFT code) with the channel's inner planes held. The barriers use this stack's line-up, HSE06 edges for the channel, and dielectric-dependent PBE0 edges for the vibrating glass. The channel is two mirrored halves, whose backs are capped with hydrogen and face each other across a gap.", "check_against_measurements": {"summary": "Barriers for holes were compared with 18 photoemission values from three groups, mostly of simple oxides on GaN. A change of insulator within one group's values was 0.63 eV off, against 1.03 eV for predicting no change, but among the metal oxides alone it was hardly better than predicting no change. Barriers for electrons failed the same check (1.6 eV off, no better than no change), and oxynitrides, the interface's own dipole and the other properties are unchecked.", "properties": {"barrier for holes": {"bar": "missed, with an error in a change of 0.63 eV, where 0.5 was allowed and predicting no change gives 1.03", "least_change_taken_as_resolved": "0.65 eV"}}, "failed": {"barrier for electrons": "an error in a change of 1.63 eV, against a bar of 0.50 and 1.60 for predicting no change"}}, "known_limit": "Against 12 measured cases on GaN and SiC, ten of this method's conduction edges were within about 0.8 eV, as often high as low. MgO's was about 3 eV too low, and that of an oxide of Al and Ti 1.5 eV too high. So a change in the barrier for electrons between insulators was no better than predicting none. Where our DFT code holds a lanthanide's 4f shell in the core, it uses pslibrary's PAW files with an added f projector. That projector was set by agreement with VASP, so a repeat in VASP isn't wholly independent.", "caveats": ["The learned potential treated Er as Y. DFT has Er with its 4f shell in the core, so the edges leave out any 4f levels.", "By our own rule, a cell is partly crystallised if its cations' strongest Bragg peak is over half a perfect crystal's. Glassy ones have 0.15 to 0.4 of it, and some lie between.", "The hybrid's gaps of these glasses can miss those of real films by about 2 eV either way. Silica's is 9.9 eV against a measured 8.9 (Afanas'ev and Stesmans, 2000), and MgO's barriers on GaN are 2.3 eV for holes and 0.1 for electrons, against a measured 1.2 and 2.8 (Supardan and colleagues, 2019)."], "quench_ps": 13.8, "partly_crystallised": false, "strongest_bragg_peak_of_the_cations": 0.451, "barriers_ev": {"electrons": 1.792, "holes": 0.473}, "r2scan_gap_at_one_k_point_ev": 2.018, "largest_force_left_ev_angstrom": 0.354, "structure_from_learned_potential": {"lattice_angstrom": [[9.567, 5.524, 0.0], [-9.567, 5.524, 0.0], [0.0, 0.0, 48.603]], "sites_fractional": [["Ga", 0.0064, 0.4939, 0.5773], ["Ga", 0.1621, 0.8383, 0.5798], ["Ga", 0.0023, 0.0111, 0.5783], ["Ga", 0.1677, 0.3308, 0.5696], ["Ga", 0.3309, 0.6764, 0.5794], ["Ga", 0.3364, 0.1695, 0.577], ["Ga", 0.5037, 0.5018, 0.5797], ["Ga", 0.6681, 0.8294, 0.5815], ["Ga", 0.4997, 0.9991, 0.5701], ["Ga", 0.6701, 0.3327, 0.5786], ["Ga", 0.8359, 0.6672, 0.5781], ["Ga", 0.8269, 0.1577, 0.5785], ["N", 0.1644, 0.6709, 0.565], ["N", 0.3327, 1.0, 0.564], ["N", 0.1724, 0.1675, 0.5618], ["N", 0.3342, 0.5056, 0.5661], ["N", 0.5028, 0.8326, 0.5646], ["N", 0.5047, 0.3367, 0.5647], ["N", 0.6667, 0.6647, 0.5648], ["N", 0.829, 0.9948, 0.5647], ["N", 0.6669, 0.1667, 0.5636], ["N", 0.8384, 0.498, 0.5649], ["N", 0.9991, 0.8402, 0.5651], ["N", 0.9961, 0.3232, 0.563], ["Ga", 0.1663, 0.6678, 0.5246], ["Ga", 0.3311, 0.9995, 0.5233], ["Ga", 0.1668, 0.1645, 0.5224], ["Ga", 0.3362, 0.503, 0.5239], ["Ga", 0.5014, 0.8314, 0.5238], ["Ga", 0.5012, 0.3345, 0.5245], ["Ga", 0.6673, 0.6669, 0.5248], ["Ga", 0.8323, 0.9984, 0.5247], ["Ga", 0.6686, 0.1688, 0.5231], ["Ga", 0.8339, 0.5002, 0.5246], ["Ga", 0.9996, 0.8341, 0.5247], ["Ga", 0.9976, 0.332, 0.5228], ["N", 0.0, 0.5, 0.5107], ["N", 0.1667, 0.8333, 0.5107], ["N", 0.0, 0.0, 0.5107], ["N", 0.1667, 0.3333, 0.5107], ["N", 0.3333, 0.6667, 0.5107], ["N", 0.3333, 0.1667, 0.5107], ["N", 0.5, 0.5, 0.5107], ["N", 0.6667, 0.8333, 0.5107], ["N", 0.5, 0.0, 0.5107], ["N", 0.6667, 0.3333, 0.5107], ["N", 0.8333, 0.6667, 0.5107], ["N", 0.8333, 0.1667, 0.5107], ["Ga", 0.0, 0.5, 0.4704], ["Ga", 0.1667, 0.8333, 0.4704], ["Ga", 0.0, 0.0, 0.4704], ["Ga", 0.1667, 0.3333, 0.4704], ["Ga", 0.3333, 0.6667, 0.4704], ["Ga", 0.3333, 0.1667, 0.4704], ["Ga", 0.5, 0.5, 0.4704], ["Ga", 0.6667, 0.8333, 0.4704], ["Ga", 0.5, 0.0, 0.4704], ["Ga", 0.6667, 0.3333, 0.4704], ["Ga", 0.8333, 0.6667, 0.4704], ["Ga", 0.8333, 0.1667, 0.4704], ["N", 0.1667, 0.6667, 0.4572], ["N", 0.3333, 1.0, 0.4572], ["N", 0.1667, 0.1667, 0.4572], ["N", 0.3333, 0.5, 0.4572], ["N", 0.5, 0.8333, 0.4572], ["N", 0.5, 0.3333, 0.4572], ["N", 0.6667, 0.6667, 0.4572], ["N", 0.8333, 1.0, 0.4572], ["N", 0.6667, 0.1667, 0.4572], ["N", 0.8333, 0.5, 0.4572], ["N", 0.0, 0.8333, 0.4572], ["N", 1.0, 0.3333, 0.4572], ["Ga", 0.1667, 0.6667, 0.417], ["Ga", 0.3333, 1.0, 0.417], ["Ga", 0.1667, 0.1667, 0.417], ["Ga", 0.3333, 0.5, 0.417], ["Ga", 0.5, 0.8333, 0.417], ["Ga", 0.5, 0.3333, 0.417], ["Ga", 0.6667, 0.6667, 0.417], ["Ga", 0.8333, 1.0, 0.417], ["Ga", 0.6667, 0.1667, 0.417], ["Ga", 0.8333, 0.5, 0.417], ["Ga", 0.0, 0.8333, 0.417], ["Ga", 1.0, 0.3333, 0.417], ["N", 0.0, 0.5, 0.4038], ["N", 0.1667, 0.8333, 0.4038], ["N", 0.0, 0.0, 0.4038], ["N", 0.1667, 0.3333, 0.4038], ["N", 0.3333, 0.6667, 0.4038], ["N", 0.3333, 0.1667, 0.4038], ["N", 0.5, 0.5, 0.4038], ["N", 0.6667, 0.8333, 0.4038], ["N", 0.5, 0.0, 0.4038], ["N", 0.6667, 0.3333, 0.4038], ["N", 0.8333, 0.6667, 0.4038], ["N", 0.8333, 0.1667, 0.4038], ["Ga", 0.0, 0.5, 0.3635], ["Ga", 0.1667, 0.8333, 0.3635], ["Ga", 0.0, 0.0, 0.3635], ["Ga", 0.1667, 0.3333, 0.3635], ["Ga", 0.3333, 0.6667, 0.3635], ["Ga", 0.3333, 0.1667, 0.3635], ["Ga", 0.5, 0.5, 0.3635], ["Ga", 0.6667, 0.8333, 0.3635], ["Ga", 0.5, 0.0, 0.3635], ["Ga", 0.6667, 0.3333, 0.3635], ["Ga", 0.8333, 0.6667, 0.3635], ["Ga", 0.8333, 0.1667, 0.3635], ["N", 0.1667, 0.6667, 0.3504], ["N", 0.3333, 1.0, 0.3504], ["N", 0.1667, 0.1667, 0.3504], ["N", 0.3333, 0.5, 0.3504], ["N", 0.5, 0.8333, 0.3504], ["N", 0.5, 0.3333, 0.3504], ["N", 0.6667, 0.6667, 0.3504], ["N", 0.8333, 1.0, 0.3504], ["N", 0.6667, 0.1667, 0.3504], ["N", 0.8333, 0.5, 0.3504], ["N", 0.0, 0.8333, 0.3504], ["N", 1.0, 0.3333, 0.3504], ["H", 0.3333, 1.0, 0.3294], ["H", 0.1667, 0.1667, 0.3294], ["H", 0.3333, 0.5, 0.3294], ["H", 0.5, 0.8333, 0.3294], ["H", 0.6667, 0.6667, 0.3294], ["H", 0.6667, 0.1667, 0.3294], ["H", 0.8333, 0.5, 0.3294], ["H", 0.0, 0.8333, 0.3294], ["H", 1.0, 0.3333, 0.3294], ["Ga", 0.9938, 0.4961, 0.0072], ["Ga", 0.1644, 0.8326, 0.0082], ["Ga", 0.0008, 0.0027, 0.9982], ["Ga", 0.1674, 0.3341, 0.9972], ["Ga", 0.3259, 0.6598, 0.9977], ["Ga", 0.3308, 0.1658, 0.9975], ["Ga", 0.497, 0.4988, 0.9979], ["Ga", 0.6718, 0.8316, 0.0], ["Ga", 0.5021, 0.9983, 0.0061], ["Ga", 0.6635, 0.3348, 0.9957], ["Ga", 0.8341, 0.668, 0.9991], ["Ga", 0.8315, 0.1638, 0.999], ["N", 0.1632, 0.6642, 0.0139], ["N", 0.334, 0.9988, 0.0133], ["N", 0.1661, 0.168, 0.0125], ["N", 0.3315, 0.5, 0.0127], ["N", 0.4967, 0.8281, 0.0123], ["N", 0.4986, 0.3313, 0.0118], ["N", 0.6658, 0.6622, 0.0132], ["N", 0.8344, 0.0008, 0.0136], ["N", 0.6654, 0.1693, 0.0124], ["N", 0.8284, 0.4976, 0.0133], ["N", 0.9997, 0.8353, 0.0139], ["N", 0.9997, 0.3319, 0.0128], ["Ga", 0.168, 0.6658, 0.0551], ["Ga", 0.3345, 0.0029, 0.0548], ["Ga", 0.1665, 0.167, 0.0524], ["Ga", 0.3335, 0.499, 0.0526], ["Ga", 0.5, 0.8308, 0.0535], ["Ga", 0.5002, 0.3337, 0.0521], ["Ga", 0.6656, 0.6651, 0.053], ["Ga", 0.8338, 1.0, 0.0532], ["Ga", 0.6689, 0.1698, 0.0534], ["Ga", 0.8301, 0.4995, 0.0538], ["Ga", 0.9971, 0.8339, 0.0543], ["Ga", 0.0009, 0.3308, 0.0537], ["N", 0.0, 0.5, 0.0666], ["N", 0.1667, 0.8333, 0.0666], ["N", 0.0, 0.0, 0.0666], ["N", 0.1667, 0.3333, 0.0666], ["N", 0.3333, 0.6667, 0.0666], ["N", 0.3333, 0.1667, 0.0666], ["N", 0.5, 0.5, 0.0666], ["N", 0.6667, 0.8333, 0.0666], ["N", 0.5, 0.0, 0.0666], ["N", 0.6667, 0.3333, 0.0666], ["N", 0.8333, 0.6667, 0.0666], ["N", 0.8333, 0.1667, 0.0666], ["Ga", 0.0, 0.5, 0.1069], ["Ga", 0.1667, 0.8333, 0.1069], ["Ga", 0.0, 0.0, 0.1069], ["Ga", 0.1667, 0.3333, 0.1069], ["Ga", 0.3333, 0.6667, 0.1069], ["Ga", 0.3333, 0.1667, 0.1069], ["Ga", 0.5, 0.5, 0.1069], ["Ga", 0.6667, 0.8333, 0.1069], ["Ga", 0.5, 0.0, 0.1069], ["Ga", 0.6667, 0.3333, 0.1069], ["Ga", 0.8333, 0.6667, 0.1069], ["Ga", 0.8333, 0.1667, 0.1069], ["N", 0.1667, 0.6667, 0.12], ["N", 0.3333, 1.0, 0.12], ["N", 0.1667, 0.1667, 0.12], ["N", 0.3333, 0.5, 0.12], ["N", 0.5, 0.8333, 0.12], ["N", 0.5, 0.3333, 0.12], ["N", 0.6667, 0.6667, 0.12], ["N", 0.8333, 1.0, 0.12], ["N", 0.6667, 0.1667, 0.12], ["N", 0.8333, 0.5, 0.12], ["N", 0.0, 0.8333, 0.12], ["N", 1.0, 0.3333, 0.12], ["Ga", 0.1667, 0.6667, 0.1603], ["Ga", 0.3333, 1.0, 0.1603], ["Ga", 0.1667, 0.1667, 0.1603], ["Ga", 0.3333, 0.5, 0.1603], ["Ga", 0.5, 0.8333, 0.1603], ["Ga", 0.5, 0.3333, 0.1603], ["Ga", 0.6667, 0.6667, 0.1603], ["Ga", 0.8333, 1.0, 0.1603], ["Ga", 0.6667, 0.1667, 0.1603], ["Ga", 0.8333, 0.5, 0.1603], ["Ga", 0.0, 0.8333, 0.1603], ["Ga", 1.0, 0.3333, 0.1603], ["N", 0.0, 0.5, 0.1735], ["N", 0.1667, 0.8333, 0.1735], ["N", 0.0, 0.0, 0.1735], ["N", 0.1667, 0.3333, 0.1735], ["N", 0.3333, 0.6667, 0.1735], ["N", 0.3333, 0.1667, 0.1735], ["N", 0.5, 0.5, 0.1735], ["N", 0.6667, 0.8333, 0.1735], ["N", 0.5, 0.0, 0.1735], ["N", 0.6667, 0.3333, 0.1735], ["N", 0.8333, 0.6667, 0.1735], ["N", 0.8333, 0.1667, 0.1735], ["Ga", 0.0, 0.5, 0.2137], ["Ga", 0.1667, 0.8333, 0.2137], ["Ga", 0.0, 0.0, 0.2137], ["Ga", 0.1667, 0.3333, 0.2137], ["Ga", 0.3333, 0.6667, 0.2137], ["Ga", 0.3333, 0.1667, 0.2137], ["Ga", 0.5, 0.5, 0.2137], ["Ga", 0.6667, 0.8333, 0.2137], ["Ga", 0.5, 0.0, 0.2137], ["Ga", 0.6667, 0.3333, 0.2137], ["Ga", 0.8333, 0.6667, 0.2137], ["Ga", 0.8333, 0.1667, 0.2137], ["N", 0.1667, 0.6667, 0.2269], ["N", 0.3333, 1.0, 0.2269], ["N", 0.1667, 0.1667, 0.2269], ["N", 0.3333, 0.5, 0.2269], ["N", 0.5, 0.8333, 0.2269], ["N", 0.5, 0.3333, 0.2269], ["N", 0.6667, 0.6667, 0.2269], ["N", 0.8333, 1.0, 0.2269], ["N", 0.6667, 0.1667, 0.2269], ["N", 0.8333, 0.5, 0.2269], ["N", 0.0, 0.8333, 0.2269], ["N", 1.0, 0.3333, 0.2269], ["H", 0.3333, 1.0, 0.2479], ["H", 0.1667, 0.1667, 0.2479], ["H", 0.3333, 0.5, 0.2479], ["H", 0.5, 0.8333, 0.2479], ["H", 0.6667, 0.6667, 0.2479], ["H", 0.6667, 0.1667, 0.2479], ["H", 0.8333, 0.5, 0.2479], ["H", 0.0, 0.8333, 0.2479], ["H", 1.0, 0.3333, 0.2479], ["Er", 0.6448, 0.5473, 0.821], ["O", 0.0376, 0.0991, 0.6122], ["O", 0.0774, 0.0636, 0.7883], ["O", 0.3336, 0.1795, 0.614], ["O", 0.5071, 0.9243, 0.796], ["Er", 0.9346, 0.559, 0.8754], ["Er", 0.445, 0.0461, 0.8221], ["O", 0.679, 0.826, 0.9634], ["O", 0.488, 0.4938, 0.9601], ["O", 0.5436, 0.6375, 0.6737], ["O", 0.3557, 0.086, 0.8593], ["O", 0.0343, 0.107, 0.7309], ["Y", 0.2788, 0.2547, 0.8126], ["O", 0.9469, 0.3826, 0.8518], ["O", 0.584, 0.9514, 0.9243], ["Y", 0.3171, 0.2981, 0.9363], ["Y", 0.2014, 0.267, 0.7], ["O", 0.4988, 0.4617, 0.7842], ["O", 0.6183, 0.2469, 0.8275], ["O", 0.1678, 0.8801, 0.6163], ["O", 0.2934, 0.6558, 0.9612], ["O", 0.1972, 0.411, 0.6607], ["Y", 0.8327, 0.0018, 0.9359], ["Y", 0.9797, 0.1866, 0.7715], ["O", 0.4285, 0.6848, 0.7463], ["Er", 0.5229, 0.7719, 0.7016], ["O", 0.8411, 0.11, 0.8066], ["Y", 0.9518, 0.5959, 0.7635], ["O", 0.9505, 0.4553, 0.9129], ["O", 0.471, 0.0552, 0.6576], ["O", 0.8807, 0.3257, 0.6663], ["Er", 0.0268, 0.8354, 0.9342], ["Y", 0.2102, 0.5067, 0.762], ["Er", 0.161, 0.0532, 0.6426], ["O", 0.9816, 0.8141, 0.8503], ["Er", 0.9358, 0.9462, 0.8203], ["O", 0.6843, 0.3565, 0.9587], ["Y", 0.1404, 0.9888, 0.8741], ["O", 0.873, 0.665, 0.9072], ["O", 0.7016, 0.4805, 0.664], ["Er", 0.4289, 0.5283, 0.8802], ["O", 0.8031, 0.1417, 0.6157], ["Er", 0.1024, 0.5081, 0.6877], ["O", 0.9636, 0.9458, 0.9051], ["O", 0.3612, 0.1314, 0.787], ["Er", 0.5118, 0.3089, 0.7571], ["O", 0.9614, 0.3844, 0.772], ["O", 0.6912, 0.5206, 0.7399], ["Er", 0.8334, 0.3278, 0.8131], ["Er", 0.8683, 0.9759, 0.7005], ["Er", 0.6283, 0.883, 0.8294], ["O", 0.8846, 0.8125, 0.6791], ["Er", 0.6356, 0.6734, 0.7594], ["O", 0.6831, 0.9703, 0.6816], ["Y", 0.6844, 0.1166, 0.6523], ["O", 0.6749, 0.318, 0.6164], ["O", 0.3291, 0.2183, 0.7299], ["O", 0.5907, 0.1896, 0.8991], ["O", 0.025, 0.4524, 0.6133], ["O", 0.8765, 0.1652, 0.9064], ["Er", 0.0326, 0.7712, 0.7001], ["O", 0.2096, 0.8932, 0.9064], ["Er", 0.9827, 0.2099, 0.8692], ["Y", 0.5045, 0.3241, 0.6396], ["Y", 0.8796, 0.4967, 0.6365], ["O", 0.7063, 0.8332, 0.7288], ["Y", 0.6808, 0.5392, 0.9345], ["O", 0.1987, 0.3434, 0.899], ["Y", 0.011, 0.2581, 0.6368], ["O", 0.1981, 0.9374, 0.6768], ["O", 0.8429, 0.6526, 0.6153], ["O", 0.1817, 0.3437, 0.7887], ["Y", 0.3789, 0.8454, 0.7608], ["O", 0.733, 0.5161, 0.8614], ["O", 0.995, 0.9851, 0.9613], ["O", 0.5949, 0.2379, 0.7204], ["O", 0.3398, 0.2301, 0.671], ["O", 0.3223, 0.6991, 0.6776], ["O", 0.8632, 0.6721, 0.9628], ["Y", 0.7602, 0.2501, 0.9274], ["O", 0.592, 0.6841, 0.8501], ["Y", 0.3973, 0.099, 0.6983], ["O", 0.4953, 0.4958, 0.6181], ["Y", 0.5445, 0.3002, 0.8686], ["O", 0.1717, 0.3458, 0.9598], ["Er", 0.7458, 0.434, 0.705], ["O", 0.731, 0.7677, 0.7995], ["O", 0.6183, 0.6786, 0.9096], ["Y", 0.7863, 0.7674, 0.8784], ["O", 0.494, 0.9273, 0.8539], ["O", 0.0067, 0.8047, 0.7444], ["O", 0.0342, 0.1271, 0.6702], ["O", 0.3354, 0.7149, 0.6162], ["O", 0.1122, 0.1348, 0.8451], ["Er", 0.4419, 0.9673, 0.8943], ["Er", 0.7272, 0.6991, 0.6468], ["O", 0.4338, 0.3932, 0.8437], ["Y", 0.1514, 0.4782, 0.9263], ["O", 0.812, 0.5127, 0.799], ["Er", 0.1692, 0.0219, 0.7533], ["O", 0.8277, 0.1645, 0.9623], ["O", 0.3179, 0.1406, 0.9611], ["O", 0.3099, 0.9446, 0.7316], ["O", 0.3341, 0.6356, 0.9035], ["O", 0.167, 0.4212, 0.7213], ["O", 0.6559, 0.8024, 0.6183], ["O", 0.0534, 0.6494, 0.6637], ["Er", 0.3843, 0.587, 0.6432], ["O", 0.819, 0.9655, 0.8556], ["Y", 0.2709, 0.8242, 0.648], ["Y", 0.4934, 0.7383, 0.9367], ["O", 0.1792, 0.682, 0.773], ["O", 0.9666, 0.5525, 0.7175], ["O", 0.4881, 0.3924, 0.9053]]}, "structure_after_r2scan": {"lattice_angstrom": [[9.567, 5.524, 0.0], [-9.567, 5.524, 0.0], [0.0, 0.0, 48.603]], "sites_fractional": [["Ga", 0.0055, 0.4948, 0.5775], ["Ga", 0.1619, 0.84, 0.5803], ["Ga", 0.003, 0.0133, 0.5785], ["Ga", 0.1659, 0.3289, 0.5709], ["Ga", 0.3303, 0.6766, 0.5799], ["Ga", 0.3359, 0.17, 0.5774], ["Ga", 0.5019, 0.5029, 0.5803], ["Ga", 0.6687, 0.8306, 0.5815], ["Ga", 0.4996, 0.9996, 0.5706], ["Ga", 0.6691, 0.3337, 0.5789], ["Ga", 0.8346, 0.6677, 0.5784], ["Ga", 0.826, 0.1586, 0.579], ["N", 0.1642, 0.6721, 0.5652], ["N", 0.3326, 0.0007, 0.5642], ["N", 0.1728, 0.1677, 0.5618], ["N", 0.3322, 0.505, 0.5664], ["N", 0.5025, 0.8329, 0.5648], ["N", 0.5039, 0.338, 0.565], ["N", 0.6656, 0.6649, 0.565], ["N", 0.8296, 0.9968, 0.5649], ["N", 0.6665, 0.1676, 0.5638], ["N", 0.8377, 0.499, 0.565], ["N", 0.9984, 0.8409, 0.5654], ["N", 0.9957, 0.3239, 0.5633], ["Ga", 0.1663, 0.6681, 0.5249], ["Ga", 0.3312, 0.9997, 0.5236], ["Ga", 0.1669, 0.165, 0.5226], ["Ga", 0.3356, 0.5025, 0.5244], ["Ga", 0.5013, 0.8316, 0.524], ["Ga", 0.5012, 0.3349, 0.5248], ["Ga", 0.6669, 0.6667, 0.525], ["Ga", 0.8324, 0.9988, 0.5249], ["Ga", 0.6685, 0.1689, 0.5234], ["Ga", 0.8338, 0.5003, 0.5248], ["Ga", 0.9994, 0.8343, 0.525], ["Ga", 0.9978, 0.3319, 0.5233], ["N", 0.0, 0.5, 0.5107], ["N", 0.1667, 0.8333, 0.5107], ["N", 0.0, 0.0, 0.5107], ["N", 0.1667, 0.3333, 0.5107], ["N", 0.3333, 0.6667, 0.5107], ["N", 0.3333, 0.1667, 0.5107], ["N", 0.5, 0.5, 0.5107], ["N", 0.6667, 0.8333, 0.5107], ["N", 0.5, 0.0, 0.5107], ["N", 0.6667, 0.3333, 0.5107], ["N", 0.8333, 0.6667, 0.5107], ["N", 0.8333, 0.1667, 0.5107], ["Ga", 0.0, 0.5, 0.4704], ["Ga", 0.1667, 0.8333, 0.4704], ["Ga", 0.0, 0.0, 0.4704], ["Ga", 0.1667, 0.3333, 0.4704], ["Ga", 0.3333, 0.6667, 0.4704], ["Ga", 0.3333, 0.1667, 0.4704], ["Ga", 0.5, 0.5, 0.4704], ["Ga", 0.6667, 0.8333, 0.4704], ["Ga", 0.5, 0.0, 0.4704], ["Ga", 0.6667, 0.3333, 0.4704], ["Ga", 0.8333, 0.6667, 0.4704], ["Ga", 0.8333, 0.1667, 0.4704], ["N", 0.1667, 0.6667, 0.4572], ["N", 0.3333, 1.0, 0.4572], ["N", 0.1667, 0.1667, 0.4572], ["N", 0.3333, 0.5, 0.4572], ["N", 0.5, 0.8333, 0.4572], ["N", 0.5, 0.3333, 0.4572], ["N", 0.6667, 0.6667, 0.4572], ["N", 0.8333, 1.0, 0.4572], ["N", 0.6667, 0.1667, 0.4572], ["N", 0.8333, 0.5, 0.4572], ["N", 0.0, 0.8333, 0.4572], ["N", 1.0, 0.3333, 0.4572], ["Ga", 0.1667, 0.6667, 0.417], ["Ga", 0.3333, 1.0, 0.417], ["Ga", 0.1667, 0.1667, 0.417], ["Ga", 0.3333, 0.5, 0.417], ["Ga", 0.5, 0.8333, 0.417], ["Ga", 0.5, 0.3333, 0.417], ["Ga", 0.6667, 0.6667, 0.417], ["Ga", 0.8333, 1.0, 0.417], ["Ga", 0.6667, 0.1667, 0.417], ["Ga", 0.8333, 0.5, 0.417], ["Ga", 0.0, 0.8333, 0.417], ["Ga", 1.0, 0.3333, 0.417], ["N", 0.0, 0.5, 0.4038], ["N", 0.1667, 0.8333, 0.4038], ["N", 0.0, 0.0, 0.4038], ["N", 0.1667, 0.3333, 0.4038], ["N", 0.3333, 0.6667, 0.4038], ["N", 0.3333, 0.1667, 0.4038], ["N", 0.5, 0.5, 0.4038], ["N", 0.6667, 0.8333, 0.4038], ["N", 0.5, 0.0, 0.4038], ["N", 0.6667, 0.3333, 0.4038], ["N", 0.8333, 0.6667, 0.4038], ["N", 0.8333, 0.1667, 0.4038], ["Ga", 0.0, 0.5, 0.3635], ["Ga", 0.1667, 0.8333, 0.3635], ["Ga", 0.0, 0.0, 0.3635], ["Ga", 0.1667, 0.3333, 0.3635], ["Ga", 0.3333, 0.6667, 0.3635], ["Ga", 0.3333, 0.1667, 0.3635], ["Ga", 0.5, 0.5, 0.3635], ["Ga", 0.6667, 0.8333, 0.3635], ["Ga", 0.5, 0.0, 0.3635], ["Ga", 0.6667, 0.3333, 0.3635], ["Ga", 0.8333, 0.6667, 0.3635], ["Ga", 0.8333, 0.1667, 0.3635], ["N", 0.1667, 0.6667, 0.3504], ["N", 0.3333, 1.0, 0.3504], ["N", 0.1667, 0.1667, 0.3504], ["N", 0.3333, 0.5, 0.3504], ["N", 0.5, 0.8333, 0.3504], ["N", 0.5, 0.3333, 0.3504], ["N", 0.6667, 0.6667, 0.3504], ["N", 0.8333, 1.0, 0.3504], ["N", 0.6667, 0.1667, 0.3504], ["N", 0.8333, 0.5, 0.3504], ["N", 0.0, 0.8333, 0.3504], ["N", 1.0, 0.3333, 0.3504], ["H", 0.3333, 1.0, 0.3294], ["H", 0.1667, 0.1667, 0.3294], ["H", 0.3333, 0.5, 0.3294], ["H", 0.5, 0.8333, 0.3294], ["H", 0.6667, 0.6667, 0.3294], ["H", 0.6667, 0.1667, 0.3294], ["H", 0.8333, 0.5, 0.3294], ["H", 0.0, 0.8333, 0.3294], ["H", 1.0, 0.3333, 0.3294], ["Ga", 0.997, 0.4989, 0.0059], ["Ga", 0.1676, 0.8342, 0.0067], ["Ga", 0.0022, 0.0055, 0.9969], ["Ga", 0.1718, 0.3375, 0.9961], ["Ga", 0.3343, 0.6703, 0.9988], ["Ga", 0.3331, 0.1665, 0.9984], ["Ga", 0.5014, 0.5032, 0.9979], ["Ga", 0.6727, 0.8348, 0.9987], ["Ga", 0.5026, 0.9992, 0.0055], ["Ga", 0.665, 0.3377, 0.9952], ["Ga", 0.8388, 0.672, 0.9985], ["Ga", 0.8333, 0.1661, 0.9972], ["N", 0.1649, 0.6658, 0.0142], ["N", 0.3357, 0.0002, 0.0139], ["N", 0.1674, 0.1698, 0.0121], ["N", 0.3347, 0.5038, 0.0123], ["N", 0.5039, 0.834, 0.0137], ["N", 0.501, 0.3345, 0.0119], ["N", 0.6704, 0.6671, 0.0126], ["N", 0.8361, 0.0038, 0.0126], ["N", 0.6675, 0.1713, 0.0115], ["N", 0.8311, 0.5001, 0.0128], ["N", 0.0036, 0.8393, 0.0133], ["N", 0.0021, 0.3337, 0.0118], ["Ga", 0.1676, 0.6658, 0.0548], ["Ga", 0.3343, 0.0025, 0.0547], ["Ga", 0.1662, 0.1672, 0.052], ["Ga", 0.3334, 0.4991, 0.0523], ["Ga", 0.5011, 0.8319, 0.0538], ["Ga", 0.5005, 0.3342, 0.052], ["Ga", 0.6663, 0.6662, 0.0525], ["Ga", 0.8339, 0.0003, 0.0524], ["Ga", 0.6693, 0.1701, 0.0528], ["Ga", 0.8307, 0.4999, 0.0532], ["Ga", 0.9979, 0.8346, 0.0536], ["Ga", 0.0011, 0.3311, 0.0529], ["N", 0.0, 0.5, 0.0666], ["N", 0.1667, 0.8333, 0.0666], ["N", 0.0, 0.0, 0.0666], ["N", 0.1667, 0.3333, 0.0666], ["N", 0.3333, 0.6667, 0.0666], ["N", 0.3333, 0.1667, 0.0666], ["N", 0.5, 0.5, 0.0666], ["N", 0.6667, 0.8333, 0.0666], ["N", 0.5, 0.0, 0.0666], ["N", 0.6667, 0.3333, 0.0666], ["N", 0.8333, 0.6667, 0.0666], ["N", 0.8333, 0.1667, 0.0666], ["Ga", 0.0, 0.5, 0.1069], ["Ga", 0.1667, 0.8333, 0.1069], ["Ga", 0.0, 0.0, 0.1069], ["Ga", 0.1667, 0.3333, 0.1069], ["Ga", 0.3333, 0.6667, 0.1069], ["Ga", 0.3333, 0.1667, 0.1069], ["Ga", 0.5, 0.5, 0.1069], ["Ga", 0.6667, 0.8333, 0.1069], ["Ga", 0.5, 0.0, 0.1069], ["Ga", 0.6667, 0.3333, 0.1069], ["Ga", 0.8333, 0.6667, 0.1069], ["Ga", 0.8333, 0.1667, 0.1069], ["N", 0.1667, 0.6667, 0.12], ["N", 0.3333, 1.0, 0.12], ["N", 0.1667, 0.1667, 0.12], ["N", 0.3333, 0.5, 0.12], ["N", 0.5, 0.8333, 0.12], ["N", 0.5, 0.3333, 0.12], ["N", 0.6667, 0.6667, 0.12], ["N", 0.8333, 1.0, 0.12], ["N", 0.6667, 0.1667, 0.12], ["N", 0.8333, 0.5, 0.12], ["N", 0.0, 0.8333, 0.12], ["N", 1.0, 0.3333, 0.12], ["Ga", 0.1667, 0.6667, 0.1603], ["Ga", 0.3333, 1.0, 0.1603], ["Ga", 0.1667, 0.1667, 0.1603], ["Ga", 0.3333, 0.5, 0.1603], ["Ga", 0.5, 0.8333, 0.1603], ["Ga", 0.5, 0.3333, 0.1603], ["Ga", 0.6667, 0.6667, 0.1603], ["Ga", 0.8333, 1.0, 0.1603], ["Ga", 0.6667, 0.1667, 0.1603], ["Ga", 0.8333, 0.5, 0.1603], ["Ga", 0.0, 0.8333, 0.1603], ["Ga", 1.0, 0.3333, 0.1603], ["N", 0.0, 0.5, 0.1735], ["N", 0.1667, 0.8333, 0.1735], ["N", 0.0, 0.0, 0.1735], ["N", 0.1667, 0.3333, 0.1735], ["N", 0.3333, 0.6667, 0.1735], ["N", 0.3333, 0.1667, 0.1735], ["N", 0.5, 0.5, 0.1735], ["N", 0.6667, 0.8333, 0.1735], ["N", 0.5, 0.0, 0.1735], ["N", 0.6667, 0.3333, 0.1735], ["N", 0.8333, 0.6667, 0.1735], ["N", 0.8333, 0.1667, 0.1735], ["Ga", 0.0, 0.5, 0.2137], ["Ga", 0.1667, 0.8333, 0.2137], ["Ga", 0.0, 0.0, 0.2137], ["Ga", 0.1667, 0.3333, 0.2137], ["Ga", 0.3333, 0.6667, 0.2137], ["Ga", 0.3333, 0.1667, 0.2137], ["Ga", 0.5, 0.5, 0.2137], ["Ga", 0.6667, 0.8333, 0.2137], ["Ga", 0.5, 0.0, 0.2137], ["Ga", 0.6667, 0.3333, 0.2137], ["Ga", 0.8333, 0.6667, 0.2137], ["Ga", 0.8333, 0.1667, 0.2137], ["N", 0.1667, 0.6667, 0.2269], ["N", 0.3333, 1.0, 0.2269], ["N", 0.1667, 0.1667, 0.2269], ["N", 0.3333, 0.5, 0.2269], ["N", 0.5, 0.8333, 0.2269], ["N", 0.5, 0.3333, 0.2269], ["N", 0.6667, 0.6667, 0.2269], ["N", 0.8333, 1.0, 0.2269], ["N", 0.6667, 0.1667, 0.2269], ["N", 0.8333, 0.5, 0.2269], ["N", 0.0, 0.8333, 0.2269], ["N", 1.0, 0.3333, 0.2269], ["H", 0.3333, 1.0, 0.2479], ["H", 0.1667, 0.1667, 0.2479], ["H", 0.3333, 0.5, 0.2479], ["H", 0.5, 0.8333, 0.2479], ["H", 0.6667, 0.6667, 0.2479], ["H", 0.6667, 0.1667, 0.2479], ["H", 0.8333, 0.5, 0.2479], ["H", 0.0, 0.8333, 0.2479], ["H", 1.0, 0.3333, 0.2479], ["Er", 0.6395, 0.555, 0.8193], ["O", 0.0438, 0.11, 0.6117], ["O", 0.0693, 0.0666, 0.7881], ["O", 0.3328, 0.1814, 0.6143], ["O", 0.5027, 0.9292, 0.7965], ["Er", 0.933, 0.5599, 0.8754], ["Er", 0.4415, 0.0549, 0.8211], ["O", 0.6676, 0.8317, 0.962], ["O", 0.501, 0.4999, 0.9603], ["O", 0.5405, 0.6419, 0.6733], ["O", 0.3532, 0.1052, 0.8572], ["O", 0.0288, 0.1106, 0.7306], ["Y", 0.2709, 0.2574, 0.8128], ["O", 0.9318, 0.3926, 0.8499], ["O", 0.5747, 0.944, 0.9187], ["Y", 0.3437, 0.3005, 0.9372], ["Y", 0.1936, 0.2712, 0.7], ["O", 0.4988, 0.4728, 0.7833], ["O", 0.6184, 0.2523, 0.825], ["O", 0.1672, 0.885, 0.6166], ["O", 0.3209, 0.7062, 0.9638], ["O", 0.1914, 0.4155, 0.6612], ["Y", 0.8211, 0.0007, 0.933], ["Y", 0.9802, 0.2011, 0.772], ["O", 0.4324, 0.6957, 0.7455], ["Er", 0.5245, 0.7765, 0.7011], ["O", 0.8601, 0.1578, 0.8099], ["Y", 0.9572, 0.6103, 0.762], ["O", 0.9405, 0.4505, 0.9108], ["O", 0.4711, 0.0634, 0.6582], ["O", 0.8813, 0.3312, 0.6665], ["Er", 0.0262, 0.8496, 0.9322], ["Y", 0.2136, 0.5183, 0.761], ["Er", 0.1615, 0.0593, 0.6431], ["O", 0.99, 0.8536, 0.8506], ["Er", 0.9279, 0.9474, 0.8196], ["O", 0.6852, 0.3602, 0.958], ["Y", 0.1477, 0.0496, 0.877], ["O", 0.8819, 0.6749, 0.9059], ["O", 0.698, 0.4836, 0.6644], ["Er", 0.4428, 0.521, 0.8806], ["O", 0.7995, 0.143, 0.6162], ["Er", 0.0969, 0.5126, 0.6876], ["O", 0.9463, 0.9447, 0.9046], ["O", 0.3574, 0.1409, 0.7868], ["Er", 0.5013, 0.3151, 0.7565], ["O", 0.9655, 0.4011, 0.7712], ["O", 0.6777, 0.525, 0.7388], ["Er", 0.8328, 0.3508, 0.8105], ["Er", 0.8661, 0.9769, 0.7004], ["Er", 0.5971, 0.8611, 0.83], ["O", 0.8788, 0.8154, 0.6778], ["Er", 0.6311, 0.6781, 0.7588], ["O", 0.6827, 0.9752, 0.6826], ["Y", 0.6839, 0.1222, 0.6535], ["O", 0.672, 0.3214, 0.6166], ["O", 0.3223, 0.2246, 0.7298], ["O", 0.6002, 0.1943, 0.8953], ["O", 0.0201, 0.454, 0.6136], ["O", 0.8993, 0.1875, 0.9035], ["Er", 0.024, 0.7738, 0.6982], ["O", 0.2163, 0.9353, 0.9067], ["Er", 0.9201, 0.1865, 0.8578], ["Y", 0.5013, 0.3262, 0.6402], ["Y", 0.8755, 0.4985, 0.6371], ["O", 0.705, 0.8306, 0.7272], ["Y", 0.692, 0.5514, 0.9339], ["O", 0.2114, 0.272, 0.9006], ["Y", 0.0079, 0.2601, 0.6373], ["O", 0.1943, 0.9403, 0.6768], ["O", 0.8359, 0.6513, 0.6155], ["O", 0.185, 0.3513, 0.7869], ["Y", 0.3832, 0.858, 0.76], ["O", 0.7395, 0.5326, 0.8592], ["O", 0.9857, 0.9875, 0.9599], ["O", 0.59, 0.2464, 0.7211], ["O", 0.3311, 0.2312, 0.6706], ["O", 0.321, 0.7009, 0.6778], ["O", 0.8738, 0.6831, 0.9621], ["Y", 0.7593, 0.258, 0.9258], ["O", 0.5801, 0.6786, 0.85], ["Y", 0.3924, 0.1047, 0.6987], ["O", 0.4898, 0.499, 0.6187], ["Y", 0.5554, 0.31, 0.8659], ["O", 0.1814, 0.3435, 0.9586], ["Er", 0.7378, 0.4418, 0.7058], ["O", 0.7213, 0.7746, 0.7997], ["O", 0.621, 0.6812, 0.9082], ["Y", 0.7897, 0.7701, 0.8767], ["O", 0.476, 0.9276, 0.8533], ["O", 0.0073, 0.816, 0.7418], ["O", 0.0303, 0.127, 0.6699], ["O", 0.3345, 0.7151, 0.6167], ["O", 0.0869, 0.1525, 0.8435], ["Er", 0.436, 0.9848, 0.8928], ["Er", 0.7208, 0.6981, 0.6467], ["O", 0.4367, 0.397, 0.8428], ["Y", 0.1091, 0.3861, 0.9186], ["O", 0.8122, 0.5332, 0.7971], ["Er", 0.1624, 0.0302, 0.7526], ["O", 0.832, 0.172, 0.9599], ["O", 0.3243, 0.1345, 0.9623], ["O", 0.3112, 0.9604, 0.7329], ["O", 0.3112, 0.5654, 0.9067], ["O", 0.1615, 0.4285, 0.721], ["O", 0.6611, 0.8067, 0.6182], ["O", 0.0533, 0.6546, 0.6633], ["Er", 0.3778, 0.5875, 0.6444], ["O", 0.7927, 0.9602, 0.8518], ["Y", 0.2694, 0.8277, 0.6486], ["Y", 0.4797, 0.7314, 0.9346], ["O", 0.1831, 0.6946, 0.7713], ["O", 0.9587, 0.5583, 0.7163], ["O", 0.5138, 0.4002, 0.9049]]}, "definitions": "The barrier for holes is the channel's valence edge less the insulator's, and that for electrons is the insulator's conduction edge less the channel's. By our own rule, the glass's valence edge passes over one filled level for every 20 anions, which in oxides usually puts it 0.2 to 0.7 eV under the highest, and with nitrogen can put it further. Its conduction edge passes over up to as many empty levels that are spread over fewer than ten atoms.", "run_times": ["r²SCAN and HSE06 on the channel's crystal in our DFT code (4 atoms): 11 s on 16 vCPUs (Intel Xeon).", "melt, quench and vibrations of the glass with PET-MAD, 6 runs (100 atoms): 722 to 1,623 s each on 4 vCPUs (Intel Xeon).", "r²SCAN relaxation of the glass in our DFT code, 6 runs (100 atoms): 269 to 690 s each on 16 vCPUs (Intel Xeon).", "levels of the glass in our DFT code, once with HSE06 and twice with dielectric-dependent PBE0, 6 runs (100 atoms): 216 to 736 s each on 16 vCPUs (AMD EPYC, Intel Xeon).", "melt and quench of the insulator on the channel with PET-MAD, 10 runs (282 atoms): 687 to 2,097 s each on 16 vCPUs (AMD EPYC, Intel Xeon).", "r²SCAN relaxation of the stack in our DFT code, 10 runs (372 atoms): 693 to 1,261 s each on 16 vCPUs (Intel Xeon)."]}